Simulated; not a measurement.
{"formula": "TiCuSi", "space_group": "P-62m", "property": "magnetic moments under pressure", "method": {"name": "r²SCAN, from cells of slightly less and more volume with the shape and atoms relaxed, at 0 K", "program": "dft", "known_error": "In our tests of r²SCAN on three strongly magnetic metals, the net moment's fall with pressure was within 12% of the measured one in two of them, but three times too small in YFe₂, and in 29 crystals whose d ln m/d ln V was 1 or more, another meta-GGA found no magnetic order in half, and typically differed by a factor of two in the rest."}, "notes": ["The remaining notes are on the crystal's structure and ground state.", "r²SCAN can give a metal moments that are too large, or that the real one lacks, and can choose the wrong order."], "caution": "The crystal's structure or ground state is in some doubt; see the notes after the results.", "values": {"log_moment_slope_with_log_volume": 2.33, "hydrostatic_bulk_modulus_GPa": 151}, "structure": {"cell": {"a": 6.128, "c": 3.784}, "sites": [["Ti", "3f", 0.4253, 0, 0], ["Cu", "3g", 0.7568, 0, 0.5], ["Si", "1a", 0, 0, 0], ["Si", "2d", "1/3", "2/3", 0.5]], "relaxed_in": "r²SCAN", "starting_structure": "a calculated one from the Alexandria database"}, "ground_state": {"method": "r²SCAN", "program": "dft", "energy_above_hull_meV_per_atom": 25, "magnetic_order": "antiferromagnetic"}, "notes_on_the_results": {"notes": ["With 2% less and more volume (steps of 0.02 in ln V), and the shape and atoms relaxed, in the same magnetic order, the pressure changes by +3.15 and −2.88 GPa, which is a bulk modulus of 151 GPa. Each 1% of volume changes a by 0.32% and c by 0.37%.", "The integral of the spin density's size, which is 0.30 μB per atom, changes by −4.67% when squeezed and by +4.63% when stretched, so d ln m/d ln V is 2.33.", "The remaining notes are on the crystal's structure and ground state.", "The crystal lies 25 meV per atom above another structure of this formula, one from the Materials Project in space group Pnma."]}, "run_times": {"this_property": ["r²SCAN relaxation in a fixed cell, 5 runs (18 atoms, 448 k-points, spin-polarised): from 16 s (1 step) to 2.1 min (3 steps) on 16 vCPUs, summing to 4.7 min."]}}